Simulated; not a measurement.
{"material": "Mg3Cd", "space_group": "P6_3/mmc (194)", "method": "Plane-wave PAW DFT in our DFT code, on a perfect, fully ordered crystal, which may really be disordered, or stable only at another pressure or temperature. The main method, r²SCAN, relaxed it at 0 K within its space group, and searched its primitive cell for a lower electronic or magnetic state. Its Fermi surface is in r²SCAN, PBEsol, LAK (the meta-GGA of Lebeda, Aschebrock and Kümmel), HSE06 and r²SCAN with spin–orbit coupling, all from that structure and any moments, with no further search. Spin–orbit coupling is left out unless it's named. The interpolated bands were cut into sheets at a row of energies, for a thermal mean at 295 K, and Chambers's formula was summed over the electrons' semiclassical orbits on them, without magnetic breakdown. Except in any section on phonons, the scattering isn't calculated. Every state is assumed to have either the same mean free path λ or the same relaxation time, whose size then cancels from the weak-field Hall coefficient. In r²SCAN, PBEsol, LAK, HSE06 and r²SCAN with spin–orbit coupling the sheets are the program's coarser ones, since the run with the usual ones failed. The Hall tensors for assumed scattering in r²SCAN, PBEsol, LAK, HSE06 and r²SCAN with spin–orbit coupling, at 295 K, and any bands' parts of them, come instead from further runs, in which our own code summed the weak-field limit of Chambers's formula over the sheets' triangles, with no orbits. Those sheets were cut at the usual accuracy, though in PBEsol, LAK and r²SCAN with spin–orbit coupling without the program's optional refinement.", "definitions": "The Hall tensor R is that of E = (R B) × J, and is negative for electrons. Its mean is a third of its trace. The Hall density is 1/|eR|, from that mean, and counts the carriers only for a single round pocket. ρλ is the resistivity times an equal path, and its mean is that of the mean conductivity. The Hall mobility is the size of the mean R over the mean resistivity, so in an anisotropic metal it mixes directions. It's left out where the anisotropy is extreme, or puts it above the mobility for every choice of axes. The ballistic conductance is per area of the named plane. x lies along a, y in the plane of a and b, and z at right angles to both.", "tests": "Our tests, as shares of a Hall tensor's largest component (or of 0.5e-10 m³/C, if that is more), for assumed scattering: in the main method, finer meshes and sheets moved about 4,000 metals' tensors at 0 K by a median 0.3%, about one in 100 by over 10%, and the worst by 56%. Our own sum over the triangles stands in for the orbits where the usual sheets failed, where ρλ differs over tenfold between directions, or where the tensors at 0 and 295 K lie very far apart. In PBEsol, VASP with BoltzTraP2 repeated 131 cells of up to 8 atoms within a median 2.5% for equal paths and 5% for equal times, though a tenth were over about 20% off, and the worst 73%. The finer settings moved the mean transverse magnetoresistance at 100 T nm by a median 0.3% of itself and up to 20%, where it's over 0.001%. HSE06's k-mesh is twice as coarse as the others', and neither it nor the phonons' meshes were tested.", "lab_check": "Our Hall coefficients missed their lab check, which was fixed beforehand for equal paths. In 15 nonmagnetic compounds at room temperature, two of them silicides and none an aluminide, the main method's differed from the measured ones by a median 59%, with one sign wrong, and 5 of 14 elements' signs were wrong too. For equal times the compounds' differed by 57%, with no sign wrong. With the phonons' own scattering they differed by 39%, with no sign wrong, in the 14 that gave a value. Most of the measurements are of films or were read off figures, and three doubtful ones were left out. Other studies of three of our worst misses, which we looked for only afterwards, differ from those used by up to tenfold and lie nearer to ours, so these figures may overstate our errors up to twofold.", "series": ["The Cd–Mg system: Hall coefficients", "Crystals in P6_3/mmc with 6 Mg and 2 X in the primitive cell: Hall coefficients"], "doubts": ["Some of these results are doubtful; see the notes after them."], "with_the_phonons'_scattering": "Its phonons weren't calculated, so its stability is unchecked too.", "Hall_coefficient_at_295_K_for_assumed_scattering_1e-10_m3_C": {"r²SCAN": {"equal_mean_free_paths": {"field along a": 2.16, "field along c": 2.6, "mean": 2.31}, "equal_relaxation_times": {"field along a": 2.2, "field along c": 1.33, "mean": 1.91}}, "PBEsol": {"equal_mean_free_paths": {"field along a": 1.48, "field along c": 2.3, "mean": 1.75}, "equal_relaxation_times": {"field along a": 1.88, "field along c": 1.8, "mean": 1.85}}, "LAK": {"equal_mean_free_paths": {"field along a": 1.44, "field along c": 2.18, "mean": 1.68}, "equal_relaxation_times": {"field along a": 2.32, "field along c": 1.21, "mean": 1.95}}, "HSE06": {"equal_mean_free_paths": {"field along a": 1.71, "field along c": 2.52, "mean": 1.98}, "equal_relaxation_times": {"field along a": 2.2, "field along c": 1.26, "mean": 1.89}}, "r²SCAN with spin–orbit coupling": {"equal_mean_free_paths": {"field along a": 1.97, "field along c": 2.44, "mean": 2.12}, "equal_relaxation_times": {"field along a": 1.91, "field along c": 1.16, "mean": 1.66}}}, "its_mean_for_equal_paths": {"sign": "All 5 methods with a value have it positive, though they share that assumption.", "range_across_methods_1e-10_m3_C": 0.63, "as_percent_of_their_mean_size": 32.0}, "from_that_mean": {"r²SCAN": {"sign": "as of holes", "Hall_density_1e22_per_cm3": 2.7, "Hall_density_per_atom": 0.579, "Hall_mobility_for_each_nm_of_path_cm2_V_s": 1.62}, "PBEsol": {"sign": "as of holes", "Hall_density_1e22_per_cm3": 3.56, "Hall_density_per_atom": 0.763, "Hall_mobility_for_each_nm_of_path_cm2_V_s": 1.34}, "LAK": {"sign": "as of holes", "Hall_density_1e22_per_cm3": 3.71, "Hall_density_per_atom": 0.793, "Hall_mobility_for_each_nm_of_path_cm2_V_s": 1.16}, "HSE06": {"sign": "as of holes", "Hall_density_1e22_per_cm3": 3.16, "Hall_density_per_atom": 0.675, "Hall_mobility_for_each_nm_of_path_cm2_V_s": 1.37}, "r²SCAN with spin–orbit coupling": {"sign": "as of holes", "Hall_density_1e22_per_cm3": 2.94, "Hall_density_per_atom": 0.629, "Hall_mobility_for_each_nm_of_path_cm2_V_s": 1.47}}, "by_band_in_r²SCAN_for_equal_paths": {"about": "The bands near the Fermi level, upwards in energy, but for those with next to no part. Two that a screw axis sticks together on a face of the zone count as one.", "bands": [{"percent_of_the_conductivity": 56.2, "part_of_the_mean_Hall_coefficient_1e-10_m3_C": 6.37}, {"percent_of_the_conductivity": 43.8, "part_of_the_mean_Hall_coefficient_1e-10_m3_C": -4.06}]}, "magnetoresistance": {"about": "The rise of the resistivity in a field, in % and to no finer than 0.001, for equal paths. It depends only on the field times the path. A mean is over fields and currents along x, y and z. These values have no lab check.", "transverse_mean": {"r²SCAN": {"100 T nm": 5.7, "1000 T nm": 110.0}, "PBEsol": {"100 T nm": 5.8, "1000 T nm": 110.0}, "LAK": {"100 T nm": 5.9, "1000 T nm": 110.0}, "HSE06": {"100 T nm": 5.8, "1000 T nm": 110.0}, "r²SCAN with spin–orbit coupling": {"100 T nm": 5.5, "1000 T nm": 110.0}}, "longitudinal_mean": {"r²SCAN": {"100 T nm": 3.0, "1000 T nm": 39.0}, "PBEsol": {"100 T nm": 3.1, "1000 T nm": 42.0}, "LAK": {"100 T nm": 3.0, "1000 T nm": 39.0}, "HSE06": {"100 T nm": 2.9, "1000 T nm": 38.0}, "r²SCAN with spin–orbit coupling": {"100 T nm": 2.7, "1000 T nm": 37.0}}, "in_r²SCAN_at_100_T_nm": {"field along x": {"current along x": 2.8, "current along y": 5.0, "current along z": 4.8}, "field along y": {"current along x": 5.0, "current along y": 2.8, "current along z": 4.8}, "field along z": {"current along x": 7.3, "current along y": 7.3, "current along z": 3.3}}}, "Fermi_surface": {"r²SCAN": {"rho_lambda_1e-16_ohm_m2": {"along a": 13.7, "along c": 15.2, "mean": 14.2}, "mean_speed_1e5_m_s": 10.5, "ballistic_conductance_1e15_S_m2": {"(0001)": 0.48, "(10-10)": 0.523, "(11-20)": 0.54, "(10-11)": 0.528}}, "PBEsol": {"rho_lambda_1e-16_ohm_m2": {"along a": 12.7, "along c": 14.0, "mean": 13.1}, "mean_speed_1e5_m_s": 10.2, "ballistic_conductance_1e15_S_m2": {"(0001)": 0.528, "(10-10)": 0.57, "(11-20)": 0.587, "(10-11)": 0.575}}, "LAK": {"rho_lambda_1e-16_ohm_m2": {"along a": 14.0, "along c": 15.5, "mean": 14.5}, "mean_speed_1e5_m_s": 10.7, "ballistic_conductance_1e15_S_m2": {"(0001)": 0.469, "(10-10)": 0.514, "(11-20)": 0.53, "(10-11)": 0.519}}, "HSE06": {"rho_lambda_1e-16_ohm_m2": {"along a": 14.1, "along c": 15.2, "mean": 14.5}, "mean_speed_1e5_m_s": 11.2, "ballistic_conductance_1e15_S_m2": {"(0001)": 0.476, "(10-10)": 0.512, "(11-20)": 0.527, "(10-11)": 0.522}}, "r²SCAN with spin–orbit coupling": {"rho_lambda_1e-16_ohm_m2": {"along a": 13.9, "along c": 15.5, "mean": 14.4}, "mean_speed_1e5_m_s": 10.4, "ballistic_conductance_1e15_S_m2": {"(0001)": 0.471, "(10-10)": 0.515, "(11-20)": 0.531, "(10-11)": 0.519}}}, "at_0_K": {"Hall_coefficient_1e-10_m3_C": {"r²SCAN": {"equal_mean_free_paths": {"field along a": 1.7, "field along c": 3.29, "mean": 2.23}, "equal_relaxation_times": {"field along a": 2.2, "field along c": 1.54, "mean": 1.98}}}, "largest_change_of_a_component_with_finer_meshes_and_sheets_in_r²SCAN": {"equal_mean_free_paths": {"1e-10_m3_C": 0.005, "percent_of_the_largest_component": 0.1}, "equal_relaxation_times": {"1e-10_m3_C": 0.003, "percent_of_the_largest_component": 0.1}}}, "copper_calculated_likewise": {"Hall_coefficient_at_295_K_1e-10_m3_C": {"with_the_phonons'_scattering": {"r²SCAN": -0.399, "PBEsol": -0.389, "RPBE": -0.477}, "equal_mean_free_paths": {"r²SCAN": -0.357, "PBEsol": -0.358, "LAK": -0.35, "HSE06": -0.375}, "equal_relaxation_times": {"r²SCAN": -0.452, "PBEsol": -0.453, "LAK": -0.444, "HSE06": -0.472}}, "transverse_magnetoresistance_at_100_T_nm_percent": {"r²SCAN": 0.027, "PBEsol": 0.027, "LAK": 0.027, "HSE06": 0.028}}, "structure_in_r²SCAN": {"conventional_cell": {"lengths_A": [6.2721, 6.2721, 5.0237], "angles_deg": [90.0, 90.0, 120.0]}, "primitive_vectors_A": [[6.2721, 0.0, 0.0], [-3.136, 5.4318, 0.0], [0.0, 0.0, 5.0237]], "fractional_sites": [["Mg", 0.8319, 0.6638, 0.25], ["Mg", 0.3362, 0.1681, 0.25], ["Mg", 0.8319, 0.1681, 0.25], ["Mg", 0.1681, 0.3362, 0.75], ["Mg", 0.6638, 0.8319, 0.75], ["Mg", 0.1681, 0.8319, 0.75], ["Cd", 0.3333, 0.6667, 0.25], ["Cd", 0.6667, 0.3333, 0.75]]}, "notes_on_the_results": {"doubts": ["In r²SCAN its bands' parts of the mean Hall coefficient for equal paths nearly cancel, so unequal scattering could change even its sign."]}, "run_times": ["r²SCAN relaxation of the crystal, with a search for lower electronic states, in our DFT code (8 atoms): 52 s on 32 vCPUs (Intel Xeon).", "r²SCAN Fermi sheets at 295 K, with their orbits in a magnetic field, in our DFT code, in which at least one calculation stopped for want of memory: 23 s on 16 vCPUs (AMD EPYC).", "r²SCAN Fermi sheets at 295 K, with their orbits in a magnetic field, in our DFT code (8 atoms): 122 s on 16 vCPUs (Intel Xeon).", "r²SCAN Fermi sheets at 0 K, with their orbits in a magnetic field, in our DFT code, 2 runs (8 atoms): 59 to 119 s each on 16 vCPUs (Intel Xeon).", "PBEsol Fermi sheets at 295 K, with their orbits in a magnetic field, in our DFT code, in which at least one calculation stopped for want of memory: 26 s on 16 vCPUs (AMD EPYC).", "PBEsol Fermi sheets at 295 K, with their orbits in a magnetic field, in our DFT code (8 atoms): 97 s on 16 vCPUs (Intel Xeon).", "LAK Fermi sheets at 295 K, with their orbits in a magnetic field, in our DFT code, in which at least one calculation stopped for want of memory: 99 s on 16 vCPUs (Intel Xeon).", "LAK Fermi sheets at 295 K, with their orbits in a magnetic field, in our DFT code (8 atoms): 139 s on 16 vCPUs (Intel Xeon).", "HSE06 Fermi sheets at 295 K, with their orbits in a magnetic field, in our DFT code, in which at least one calculation stopped for want of memory: 66 s on 16 vCPUs (Intel Xeon).", "HSE06 Fermi sheets at 295 K, with their orbits in a magnetic field, in our DFT code (8 atoms): 64 s on 16 vCPUs (Intel Xeon).", "r²SCAN with spin–orbit coupling Fermi sheets at 295 K, with their orbits in a magnetic field, in our DFT code, in which at least one calculation stopped for want of memory: 80 s on 16 vCPUs (AMD EPYC).", "r²SCAN with spin–orbit coupling Fermi sheets at 295 K, with their orbits in a magnetic field, in our DFT code (8 atoms): 76 s on 16 vCPUs (AMD EPYC).", "r²SCAN Fermi sheets at 295 K, for the sum over their triangles, in our DFT code (8 atoms): 278 s on 16 vCPUs (AMD EPYC).", "PBEsol Fermi sheets at 295 K, for the sum over their triangles, in our DFT code (8 atoms): 62 s on 16 vCPUs (AMD EPYC).", "LAK Fermi sheets at 295 K, for the sum over their triangles, in our DFT code (8 atoms): 40 s on 16 vCPUs (AMD EPYC).", "HSE06 Fermi sheets at 295 K, for the sum over their triangles, in our DFT code, 2 runs (8 atoms): 61 to 1,025 s each on 16 vCPUs (Intel Xeon).", "r²SCAN with spin–orbit coupling Fermi sheets at 295 K, for the sum over their triangles, in our DFT code, in which at least one calculation stopped for want of memory: 32 s on 16 vCPUs (AMD EPYC).", "r²SCAN with spin–orbit coupling Fermi sheets at 295 K, for the sum over their triangles, in our DFT code (8 atoms): 57 s on 32 vCPUs (Intel Xeon)."]}